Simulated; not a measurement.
{"formula": "TlAgMnCl6", "space_group": "P312", "property": "magnetic ground state among collinear orders", "method": {"name": "r²SCAN+U+rVV10 (U = 1.7 eV on Mn)", "program": "dft", "known_error": "On oxides and halides with a U in our tests, it told rightly whether a magnet has a net moment or is an antiferromagnet in 158 of 184, missed measured ordered moments by 0.3 μB on average, and gave an order to 10 of 11 that really have none. Its competing phases and elements may have used any of our builds. Put on one zero, their energies agreed within 0.13 meV per atom in nine of ten, but about one magnetic run in fifty ended in another state."}, "notes": ["The moments are spins alone, and a site's is that within a sphere whose radius is about 0.4 of its atom's shortest bond.", "The values with spin–orbit coupling rest on a further run, with no atom moved and the spins started along c. All the others leave it out.", "In our tests on five chlorides and bromides, the gap in r²SCAN with a U was up to 1.5 eV too narrow."], "caution": "Some of these results are doubtful; see the notes after them.", "values": {"magnetic_order": "antiferromagnetic", "kind_of_order_is_decided_in_this_method": true, "net_moment_μB_per_formula_unit": 0.0, "site_moments_μB": {"Mn": [4.48, -4.48]}, "with_spin_orbit": {"sizes_of_spin_moments_μB": {"Mn": 4.48}}, "without_it_on_the_same_k_points": {"sizes_of_spin_moments_μB": {"Mn": 4.48}}, "list_of_orders": [{"order": "the ground state's order (spins opposed in all of the Mn–Mn pairs at 5.89 Å and 2/3 at 6.47 Å)", "energy_meV_per_magnetic_atom": -5.0}, {"order": "spins opposed in all of the Mn–Mn pairs at 5.89 Å and none at 6.47 Å", "energy_meV_per_magnetic_atom": -4.6}, {"order": "spins opposed in none of the Mn–Mn pairs at 5.89 Å and 2/3 at 6.47 Å", "energy_meV_per_magnetic_atom": -3.6}, {"order": "parallel spins", "energy_meV_per_magnetic_atom": 0}]}, "structure": {"cell": {"a": 6.473, "c": 5.894}, "sites": [["Tl", "1a", 0, 0, 0], ["Ag", "1d", "1/3", "2/3", 0.5], ["Mn", "1f", "2/3", "1/3", 0.5], ["Cl", "6l", 0.345, 0.0139, 0.75]], "relaxed_in": "r²SCAN+U+rVV10 (U = 1.7 eV on Mn)", "starting_structure": "a calculated one from the Alexandria database"}, "ground_state": {"method": "r²SCAN+U+rVV10", "program": "dft", "energy_above_hull_meV_per_atom": 31}, "notes_on_the_results": {"notes": ["By their coarse meshes of k-points, the list's energies can be several meV off.", "The crystal's relaxation moved far from the starting structure.", "Spins are opposed in all of the Mn–Mn pairs at 5.89 Å and in 2/3 at 6.47 Å. The spins form alternating (101) layers, 4.1 Å apart.", "This is the lowest state found from eight collinear starts. The list's distances and energies, per Mn, are from rougher runs with fewer k-points, on the structure relaxed from parallel spins. With the full k-points, and relaxed only where that promised a gain, this state lies 4.9 meV per Mn below parallel spins. Relaxing this order promised next to no gain, so its structure is the one to which the parallel start relaxed.", "The electrons with a U may settle in several states, and this is the lowest that a search found in this cell."]}}